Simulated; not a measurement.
{"formula": "PrNi4Cd", "space_group": "F-43m", "property": "phonon-limited electrical resistivity", "method": {"name": "An attempt at harmonic phonons and their coupling to the electrons by linear response in r²SCAN, without spin–orbit coupling, and then at the Boltzmann equation, whose result our own script scales to the converged plasma energy", "program": "our DFT code", "known_error": "In our tests it gave 0.35 to 1.6 times the measured resistivities of 37 compounds, and typically 0.85 times, but no crystal in those tests has 4f moments."}, "notes": ["Spin fluctuations are left out, and if they are strong here they would add to the resistivity. The 4f moments of Pr, which would scatter the carriers too, are left out.", "The remaining notes are on the crystal's structure and ground state.", "Pr is calculated as trivalent, with its 4f electrons held in the core, so their moment and levels are left out. Its PAW file is pslibrary's, regenerated with an added f projector that was set by agreement with VASP."], "caution": "Some of these results are doubtful; see the notes after them.", "values": {"resistivity_300K_microohm_cm": null}, "structure": {"cell": {"a": 7.092}, "sites": [["Pr", "4a", 0, 0, 0], ["Ni", "16e", 0.6232, 0.6232, 0.6232], ["Cd", "4c", 0.25, 0.25, 0.25]], "relaxed_in": "r²SCAN", "starting_structure": "a calculated one from the Materials Project"}, "ground_state": {"method": "r²SCAN", "program": "our DFT code", "energy_above_hull_meV_per_atom": 12, "magnetic_order_without_4f_moments": "ferromagnetic"}, "notes_on_the_results": {"notes": ["No value is given. The ground state has moments, which a run in PBEsol didn't keep, and this calculation is of the crystal without them.", "The run's numbers follow all the same. They may be far off.", "Our DFT code relaxed the crystal again in r²SCAN, where its volume is 0.2% smaller. Linear response gave its harmonic phonons and their coupling to the electrons, on a mesh that stands for a supercell 12 Å wide. The electrons' smearing of 0.4 eV, with which the phonons were calculated, can hide a weak charge-density wave. For the sums over the Fermi surface, the phonons and their coupling were interpolated onto a much denser mesh.", "By the Boltzmann equation, phonons give a perfect crystal 14.7 μΩ cm at 300 K.", "Carriers, in r²SCAN: a plasma energy of 3.49 eV, 0.67 states per eV per atom at the Fermi level, and a root mean square speed of 0.32 × 10⁶ m/s.", "Scattering: λ = 0.14, and λ_tr = 0.16 with each collision counted by how much it turns the current. Half of λ_tr comes from phonons under 18.0 meV. The lifetime, by Drude's formula, is 27.4 fs.", "In μΩ cm, the resistivity is 1207 λ_tr over the square of the plasma energy in eV, times 0.96 for how fully 300 K excites the phonons, and times 0.98 for the rest: the current favours the states that scatter least, and the bands change within kT of the Fermi level. With only the temperature and the phonons' excitation changed, as in Ziman's formula, it rises by 0.362% per K at 300 K, and falls to 2.22 μΩ cm at 77 K, where that formula errs high. Half of the resistivity at 77 K comes from phonons under 17.2 meV.", "The mean free path, weighted by the current, is 9.66 nm. A square wire 8 nm wide along an edge of the cubic cell would have 35.0 μΩ cm, if its walls scatter every electron diffusely. Wires in other directions may differ: in our two tests on cubic metals, they gave up to 7% more in NiAl, and about twice as much in ReO₃.", "By Drude's formula, the resistivity is scaled from the plasma energy on the Fermi surface's mesh to the converged one. The mean free path isn't scaled, and its change with the mesh isn't given. With an eighth of the points on the mesh for the Fermi surface, the resistivity comes out 2% lower, and the wire's differs by 1%. The full mesh's density of states is within 3% of the converged one. The phonons' own mesh wasn't refined. At q = (0.5, 0.5, 0.5) in the reciprocal axes of the cell that is given, where a distortion would double the primitive cell, the phonons are merely interpolated, so an instability there could be missed.", "The remaining notes are on the crystal's structure and ground state.", "DFT often gives a metal weak moments, outside its 4f shells, that the real one lacks, so this one's may not be real. In the real crystal, ordered 4f spins can induce such weak moments, and set their order."]}, "run_times": {"this_property": ["Our DFT code, r²SCAN single point, 2 runs (6 atoms): 6 s (5×5×5 k-mesh) and 11 s (1,024 k-points) on 4 vCPUs (Intel Xeon).", "Our DFT code, r²SCAN relaxation (6 atoms, 432 k-points, 4 steps): 10 s on 4 vCPUs (Intel Xeon).", "Our DFT code, r²SCAN DFPT electron–phonon coupling with its ground state, Boltzmann resistivity and Eliashberg equations (6 atoms, 432 k-points, 16-point q-mesh, 8,192-point fine k- and q-mesh): 28 min on 16 vCPUs (Intel Xeon).", "Together these used 7.5 vCPU-hours."]}}